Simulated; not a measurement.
{"formula": "NdPO4", "space_group": "P6_222", "property": "relaxed structure and formation energy", "method": {"name": "r²SCAN", "program": "our DFT code", "known_error": "On compounds of trivalent lanthanides with 4f in the core in our tests, it missed measured volumes by 1.5% and five formation enthalpies by 0.1 eV per atom on average. Its competing phases and elements may have used one too. Put on one zero, their energies agreed within 0.13 meV per atom in nine of ten, but about one magnetic run in fifty ended in another state."}, "notes": ["A learned potential took the relaxation's first steps, and DFT finished it. No distortion of lower symmetry was looked for, except any that an order of spins or orbitals brings, so the crystal may be unstable against one.", "The hull is built from a list of measured and predicted phases of these elements, in the same method. Most of those were relaxed by a learned potential and then loosely by DFT, which in a few left the potential's cell as it was.", "The formation energy is relative to double hcp Nd, black P (measured enthalpies usually start from red P or else from white P, which lies higher) and O₂ molecules.", "A real form can lie above another if it is made at high pressure or temperature. DFT can also misrank two forms, as r²SCAN puts rutile above anatase, and hcp Co above bcc.", "Nd is calculated as trivalent, with its 4f electrons held in the core, so their moment and levels are left out. Its PAW file is pslibrary's, regenerated with an added f projector that was set by agreement with VASP.", "Holding 4f in the core leaves false steps in formation energy from one lanthanide to the next. In our tests against measurement, and relative to La₂O₃, the sesquioxides in plain r²SCAN are bound too weakly by 0.4 eV for each Pr, 0.25 for Nd and 0.1 for Sm, and too strongly by up to 0.1 for Tb to Er and 0.2 for Tm. Gd's and Lu's, with 4f in the valence, are 0.15 and 0.2 too weak on that scale. The steps are smaller in alloys. The energy above the hull mostly cancels these steps. A frozen 4f shell overstates the lanthanides' contraction. In our r²SCAN tests against measured cells, insulators' volumes were typically 2% too large with Pr or Nd and 1 to 2% too small with Dy to Tm, against 0.5% too large with Y, La or Lu.", "The gap in r²SCAN is usually too narrow, but the 4f levels that are left out, above all Pr's and Tb's, can really lie inside a wide gap, and make the real one narrower still."], "caution": "Some of these results are doubtful; see the notes after them.", "structure": {"cell": {"a": 7.13, "c": 6.357}, "sites": [["Nd", "3c", 0.5, 0, 0], ["P", "3d", 0.5, 0, 0.5], ["O", "12k", 0.137, 0.4464, 0.3152]], "relaxed_in": "r²SCAN", "before_relaxation": {"source": "a calculated one from the Materials Project", "space_group": "P6_222", "cell": {"a": 7.114, "c": 6.351}, "sites": [["Nd", "3c", 0.5, 0, 0], ["P", "3d", 0.5, 0, 0.5], ["O", "12k", 0.1369, 0.4464, 0.315]]}}, "values": {"formation_energy_eV_per_atom": -3.223, "energy_above_hull_meV_per_atom": 35, "band_gap_eV": 5.97, "gap_is_direct": true, "least_direct_gap_eV": 5.97, "density_g_per_cm3": 4.26, "volume_Å3_per_atom": 15.55, "magnetic_order_without_4f_moments": "none", "dimensions_of_bonding": 3, "is_polar": false, "nearest_neighbours_Å": {"P–O": 1.54, "Nd–O": 2.42}, "neighbours": {"Nd": "8 O (4 at 2.42 and 4 at 2.54 Å)", "P": "4 O at 1.54 Å", "O": "1 P at 1.54 Å and 2 Nd at 2.42 and 2.54 Å"}, "lowest_mixture_of_other_formulas": [{"formula": "Nd2P4O13", "space_group": "C2/c", "share_of_atoms": 0.633, "formation_energy_eV_per_atom": -2.874, "structure_is_by_analogy": true}, {"formula": "Nd3O3(PO4)", "space_group": "C2/m", "share_of_atoms": 0.367, "formation_energy_eV_per_atom": -3.445, "structure_is_from": "the Materials Project"}], "energy_above_that_mixture_meV_per_atom": -139}, "measured": ["Measured on NdPO4 (monazite, P21/c): density 5.43 g/cm³ (natural mineral, calculated from cell).", "Measured on NdPO4 (monazite, P21/c): formation enthalpy -1965 kJ/mol (powder, 298.15 K, high temperature drop solution calorimetry).", "Measured on NdPO4 (monazite, P21/c): formation enthalpy -1965 kJ/mol, or -3.394 eV/atom (powder, 298.15 K, high temperature drop solution calorimetry).", "Measured on NdPO4 (P21/c): volume 12.14 Å³/atom (diffraction)."], "notes_on_the_results": {"notes": ["Through its 8 O, Nd shares edges with 4 Nd and 2 P, and corners with 4 P. Through its 4 O, P shares edges with 2 Nd, and corners with 4 Nd.", "The crystal lies 35 meV per atom above another structure of this formula, a measured one (COD 9001650) in space group P2_1/c. That structure has a formation energy of −3.257 eV per atom and 12.3 Å³ per atom, and is listed with 24 atoms in its primitive cell. On its own mesh of k-points, that structure's gap is 6.3 eV in r²SCAN.", "The relaxed crystal is itself among the listed phases, one from the Materials Project, and the Materials Project or the COD lists a sample in its space group.", "No moments survive from a start with parallel spins.", "The band gap is direct, at Γ."]}, "run_times": {"relaxation_and_ground_state": ["The learned potential PET-OMat, first guess at the structure, which DFT may not use (18 atoms): 7 s on 4 vCPUs (AMD EPYC).", "Our DFT code, r²SCAN single point, 2 runs (18 atoms): 15 s (162 k-points) and 22 s (4×4×4 k-mesh, spin-polarised) on 4 vCPUs (AMD EPYC).", "Our DFT code, r²SCAN relaxation (18 atoms, 4×4×4 k-mesh, 6 steps): 23 s on 4 vCPUs (AMD EPYC).", "Our DFT code, r²SCAN single point with band energies (18 atoms, 4×4×4 k-mesh, bands at 40 k-points): 11 s on 16 vCPUs (AMD EPYC).", "Our DFT code, r²SCAN single point with band energies (18 atoms, 4×4×4 k-mesh, bands at 3 k-points): 13 s on 4 vCPUs (AMD EPYC).", "Together these used 8.3 vCPU-minutes."]}}